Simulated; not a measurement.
{"formula": "ZnGeAs2", "space_group": "I-42d", "property": "the elastic constants, and the bulk, shear and Young's moduli", "method": {"name": "small strains, starting from the crystal as relaxed in PBE", "program": "our DFT code", "run_in": "PBE", "as_run": ["Our DFT code strained the relaxed crystal, in PBE."], "in_general": "The cell is strained slightly along each independent direction, its atoms are relaxed, and the elastic constants are read from the stresses, in the ground state's own method and magnetic order. The moduli are Hill's means for a dense polycrystal at 0 K. They say how a perfect crystal gives at first, and nothing of when it yields or breaks. Our DFT code, VASP or ABINIT gives the forces and stresses, and our own scripts fit the constants to them. Outside our DFT code they also relax the atoms, and they correct VASP's stress for its cutoff."}, "notes": ["Our DFT code strained the relaxed crystal, in PBE."], "values": {"bulk_modulus_in_GPa": 59, "shear_modulus_in_GPa": 37, "Young's_modulus_in_GPa": 92}, "structure": {"cell": {"a": 5.75, "c": 11.358}, "sites": [["Zn", "4a", 0, 0, 0], ["Ge", "4b", 0, 0, 0.5], ["As", "8d", 0.2501, 0.25, 0.125]], "relaxed_in": "PBE", "starting_structure": "a measured one from the Crystallography Open Database"}, "notes_on_the_results": {"notes": ["Elastic constants in GPa (atoms relaxed under strains of about 2%, x along a and y in the plane of a and b): C₁₁ = 93.6, C₁₂ = 41.9, C₁₃ = 42.6, C₃₃ = 93.0, C₄₄ = 48.3, C₆₆ = 47.3.", "A polycrystal, by Hill's mean: bulk modulus 59.4 GPa, shear modulus 37.2 GPa, Young's modulus 92.4 GPa, Poisson's ratio 0.24."]}, "run_times": {"this_calculation": ["Our DFT code, PBE relaxation in a fixed cell for the elastic constants, 4 runs (8 atoms, 12×12×12 k-mesh, 5 steps): 75 s to 3.5 min each on 16 vCPUs (AMD EPYC), summing to 8.8 min."]}}